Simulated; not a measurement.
{"material": "amorphous SiO₂/largely crystalline HfO₂ with an oxide layer of 50% Ag and 50% Dy", "family": "dipole layers between amorphous silica and largely crystalline hafnia", "design": {"dopant": "Ag", "codopant": "Dy", "share": 50}, "added_cations_1e14_per_cm2": {"Ag": 3.63, "Dy": 3.63}, "method": "Learned potentials made this structure. NEP89 quenched the two films, and PET-MAD relaxed them, and then, with every mass set to 25 u, melted the middle of the stack at 5000 K, held it at 3200 K for 4.5 ps, cooled it to 1400 K in 9 ps and then to 100 K, and relaxed it. r²SCAN in our DFT code at 500 eV (PAW, Γ point, dipole correction) then relaxed it for up to 12 steps, towards 0.12 eV/Å. Atoms tagged 0 stayed where the potentials put them, and those tagged 2 moved as one body. The undoped stacks' and crystalline oxides' values were calculated beforehand in our DFT code, with the same PAW files. A threshold shift is the vacuum step of a blank, which is the same stack with a layer of HfO₂, less this stack's. The learned potential is poor for open 4f shells, so it melted Y in place of Dy, and only the DFT relaxation tells the two apart. There Dy is trivalent, with its 4f electrons held in the core, so their levels are left out of the gap.", "check_against_measurements": "This method missed its check: for six elements, differences between mean shifts were 0.32 V off, where 0.25 was allowed and predicting no change gives 0.44. That supports a large change's direction, and not its size. The other quantities are unchecked. No measured shift was compared for Ag. Measured with Dy alone, in other stacks: about −0.25 V from a 1 nm cap, of which an unknown share reached the interface (Van Elshocht et al., Journal of Vacuum Science and Technology B 27, 209, 2009).", "limits": "There is no silicon channel, gate metal or fixed charge, and the layer was put at the interface by hand. The potentials have no explicit long-range electrostatics. PET-MAD's energies favour large dipoles more than r²SCAN's do, so it probably exaggerates differences between layers. The slab's free faces can set its gap. The melt's height is fixed by an assumed volume for each oxide, which the added thickness mostly repeats.", "note": "This is one small glass. Its step scatters from glass to glass by 0.6 to 1.2 V, depending on the layer, so only the mean of many is a prediction. A state's shares are as our DFT code divides it among the atoms, and another division would give other shares.", "caution": "Some of these results are doubtful; see the notes after them.", "zero_of_the_shifts": "The blank only adds HfO₂ to HfO₂, which should shift nothing, yet its vacuum step lies 0.26 ± 0.05 V from that of the stack with no layer, for an unknown cause. So the zero of these shifts is unsure by about that much, and those from the blank were mostly more negative than the measured ones.", "threshold_shift_of_all_cells_V": {"mean": -0.834, "standard_error": 0.084, "cells": 120, "mean_from_the_stack_with_no_layer": -0.566}, "r2SCAN": {"vacuum_step_hafnia_less_silica_eV": -1.384, "slab_gap_eV": 2.913, "highest_filled_state_shares": {"Si": 0.0, "O": 0.44, "Hf": 0.03, "Ag": 0.52, "Dy": 0.0}, "lowest_empty_state_shares": {"Si": 0.01, "O": 0.45, "Hf": 0.05, "Ag": 0.44, "Dy": 0.04}, "threshold_shift_V": 0.533, "largest_force_left_eV_per_angstrom": 0.077, "dopants": {"Ag": {"effective_coordination_number": 2.87, "oxygen_bond_angstrom": 2.313, "share_of_its_oxygens_on_Si": 0.27, "share_of_its_oxygens_on_Hf": 0.73}, "Dy": {"effective_coordination_number": 5.29, "oxygen_bond_angstrom": 2.259, "share_of_its_oxygens_on_Si": 0.39, "share_of_its_oxygens_on_Hf": 0.67}}, "Si_O_Si_bridges": 44, "oxygens_on_one_Si": 8, "O_O_bonds": 0}, "structure_from_the_learned_potentials": {"cell_angstrom": [10.5, 10.5, 29.0], "elements": "Si O Si O O O O O O Si O O O O Si Si O Si O Si O O O O Si O Si Si O O Si O O Si Si Si O O O Si O Si O O O Si Si Si Si O O O O O O O O O O O Si Si O O Si O O Si O O O O O O O Hf Hf O O Hf O O O Hf O O Hf O Hf O O Hf O Hf O O Hf Hf O O Hf O O Hf O O O O Hf Hf Hf O O O O O Hf O Hf O O O O O O O O Hf Hf O O O Hf Hf Hf O O O O O O Hf Hf O O Ag Ag O O O Dy Dy O Ag Dy O O Dy Ag O", "tags": "0001010000110101000111100111100111110110010100100001100100011101111000111121211111212121212121111122121121212222111221222221121112212212122212221111111111111111", "positions_angstrom": [[9.522, 5.212, 6.609], [1.116, 10.161, 7.819], [8.882, 2.516, 6.602], [1.441, 10.227, 11.913], [2.77, 6.05, 5.776], [7.53, 3.078, 12.876], [8.828, 3.955, 5.825], [6.67, 3.954, 9.175], [2.35, 8.626, 5.894], [1.227, 9.735, 6.23], [9.01, 5.719, 12.808], [5.865, 6.135, 14.862], [7.623, 1.512, 6.335], [4.398, 8.306, 10.234], [9.323, 7.994, 6.548], [3.399, 4.462, 9.329], [2.025, 3.406, 5.514], [4.542, 7.228, 9.059], [2.175, 1.933, 7.565], [2.752, 0.502, 11.302], [8.314, 1.084, 10.928], [0.808, 1.884, 9.751], [2.654, 2.071, 11.621], [5.944, 7.46, 8.241], [6.15, 8.318, 6.861], [4.044, 10.278, 11.929], [8.558, 5.858, 11.289], [10.189, 8.049, 9.642], [2.805, 0.292, 9.686], [8.635, 5.38, 7.976], [1.447, 2.0, 6.107], [7.305, 9.163, 10.902], [5.981, 2.037, 11.079], [6.928, 8.037, 12.074], [0.87, 3.72, 13.594], [1.459, 2.909, 10.864], [1.71, 0.561, 5.386], [4.245, 3.13, 9.578], [5.402, 8.155, 12.609], [3.375, 7.465, 6.345], [9.518, 6.581, 5.766], [7.248, 1.728, 12.071], [7.717, 8.217, 6.441], [4.282, 5.765, 9.709], [3.365, 7.484, 7.97], [2.111, 4.739, 6.49], [1.298, 8.591, 11.983], [8.258, 4.146, 8.952], [6.875, 0.624, 7.501], [3.033, 4.495, 7.786], [9.944, 7.774, 8.055], [7.163, 0.546, 13.201], [0.481, 3.327, 12.06], [5.924, 9.937, 6.953], [8.842, 2.826, 8.2], [9.71, 9.546, 10.042], [4.935, 7.755, 5.889], [0.576, 4.932, 6.988], [10.242, 9.147, 5.86], [1.116, 8.01, 10.448], [8.254, 10.223, 10.025], [5.767, 2.664, 9.609], [5.98, 1.523, 8.493], [9.356, 6.952, 10.434], [4.144, 8.662, 11.781], [8.755, 4.475, 10.453], [7.709, 8.177, 13.515], [1.67, 0.915, 8.717], [10.326, 1.927, 6.23], [8.086, 10.448, 8.346], [2.05, 4.27, 10.21], [2.782, 8.009, 12.396], [5.644, 9.11, 16.215], [9.253, 0.966, 15.466], [1.559, 4.648, 23.609], [8.654, 10.472, 17.406], [8.565, 6.092, 22.079], [6.852, 1.163, 17.684], [4.783, 8.61, 19.02], [10.495, 7.738, 19.394], [9.844, 9.364, 18.524], [1.517, 0.988, 20.012], [6.808, 2.257, 21.603], [10.463, 2.307, 19.511], [1.553, 2.204, 23.546], [8.47, 9.085, 15.917], [3.308, 3.5, 23.185], [5.144, 6.254, 19.952], [6.809, 3.507, 23.189], [1.889, 3.308, 19.185], [5.062, 9.898, 23.606], [3.352, 1.886, 19.406], [10.306, 7.5, 21.588], [3.318, 7.288, 19.453], [8.56, 1.46, 19.866], [1.836, 8.522, 19.03], [10.226, 2.704, 15.969], [5.361, 10.158, 17.865], [6.812, 10.227, 21.792], [8.565, 9.904, 23.603], [6.707, 2.342, 19.389], [3.312, 4.971, 21.794], [1.089, 4.085, 16.554], [6.915, 7.65, 15.61], [10.309, 10.226, 21.782], [9.929, 4.001, 14.344], [3.307, 2.25, 21.598], [1.509, 6.209, 20.003], [5.063, 0.841, 22.083], [10.312, 8.753, 23.172], [1.56, 0.838, 22.071], [10.301, 2.254, 21.592], [8.552, 3.718, 16.463], [7.152, 4.165, 18.684], [8.538, 6.652, 19.733], [8.561, 2.212, 23.555], [5.063, 6.089, 22.082], [4.774, 3.227, 18.943], [3.314, 8.752, 23.176], [6.823, 7.505, 21.597], [3.316, 7.498, 21.593], [3.314, 10.223, 21.785], [5.056, 4.65, 23.614], [3.63, 0.739, 17.765], [7.215, 9.308, 18.576], [1.562, 7.456, 23.541], [5.182, 0.916, 19.948], [1.379, 4.983, 18.233], [8.614, 5.312, 17.76], [8.572, 7.461, 23.554], [6.812, 4.977, 21.8], [6.793, 6.615, 17.581], [8.56, 0.845, 22.077], [1.562, 6.084, 22.075], [6.688, 7.576, 19.428], [5.055, 2.207, 23.559], [9.952, 4.151, 18.878], [5.068, 7.457, 23.552], [8.562, 4.655, 23.61], [10.311, 4.971, 21.789], [3.224, 5.904, 17.937], [6.818, 8.754, 23.182], [10.308, 3.501, 23.181], [1.563, 9.898, 23.596], [10.238, 1.474, 17.695], [3.815, 5.668, 14.202], [1.542, 10.349, 17.74], [7.064, 6.547, 11.409], [1.419, 2.474, 14.494], [10.422, 6.479, 17.803], [10.293, 6.361, 14.325], [7.46, 4.438, 14.532], [8.538, 6.218, 15.704], [6.186, 1.562, 14.995], [5.226, 4.821, 17.577], [0.193, 8.305, 13.142], [5.494, 3.523, 15.774], [8.955, 9.982, 13.945], [3.478, 2.966, 15.215], [1.652, 5.154, 13.728]]}, "structure_after_r2SCAN": {"cell_angstrom": [10.5, 10.5, 29.0], "elements": "Si O Si O O O O O O Si O O O O Si Si O Si O Si O O O O Si O Si Si O O Si O O Si Si Si O O O Si O Si O O O Si Si Si Si O O O O O O O O O O O Si Si O O Si O O Si O O O O O O O Hf Hf O O Hf O O O Hf O O Hf O Hf O O Hf O Hf O O Hf Hf O O Hf O O Hf O O O O Hf Hf Hf O O O O O Hf O Hf O O O O O O O O Hf Hf O O O Hf Hf Hf O O O O O O Hf Hf O O Ag Ag O O O Dy Dy O Ag Dy O O Dy Ag O", "tags": "0001010000110101000111100111100111110110010100100001100100011101111000111121211111212121212121111122121121212222111221222221121112212212122212221111111111111111", "positions_angstrom": [[9.522, 5.212, 6.609], [1.116, 10.161, 7.819], [8.882, 2.516, 6.602], [1.544, 10.237, 11.859], [2.77, 6.05, 5.776], [7.829, 3.026, 12.748], [8.828, 3.955, 5.825], [6.67, 3.954, 9.175], [2.35, 8.626, 5.894], [1.227, 9.735, 6.23], [9.162, 5.673, 12.786], [6.326, 6.04, 14.675], [7.623, 1.512, 6.335], [4.46, 8.345, 10.196], [9.323, 7.994, 6.548], [3.43, 4.462, 9.318], [2.025, 3.406, 5.514], [4.542, 7.228, 9.059], [2.175, 1.933, 7.565], [2.847, 0.532, 11.255], [8.416, 1.073, 10.822], [0.791, 1.864, 9.724], [2.71, 2.104, 11.527], [5.944, 7.46, 8.241], [6.15, 8.318, 6.861], [4.152, 10.32, 11.878], [8.687, 5.831, 11.276], [10.285, 8.037, 9.62], [2.855, 0.316, 9.639], [8.635, 5.38, 7.976], [1.447, 2.0, 6.107], [7.362, 9.141, 10.808], [6.075, 2.041, 11.087], [7.048, 8.022, 11.99], [1.21, 3.667, 13.434], [1.483, 2.909, 10.78], [1.71, 0.561, 5.386], [4.277, 3.138, 9.594], [5.532, 8.161, 12.548], [3.375, 7.465, 6.345], [9.518, 6.581, 5.766], [7.406, 1.701, 11.994], [7.717, 8.217, 6.441], [4.295, 5.773, 9.717], [3.365, 7.484, 7.97], [2.111, 4.739, 6.49], [1.45, 8.6, 11.864], [8.258, 4.146, 8.952], [6.875, 0.624, 7.501], [3.033, 4.495, 7.786], [9.944, 7.774, 8.055], [7.357, 0.493, 13.095], [0.54, 3.348, 11.98], [5.924, 9.937, 6.953], [8.842, 2.826, 8.2], [9.783, 9.522, 10.034], [4.935, 7.755, 5.889], [0.576, 4.932, 6.988], [10.242, 9.147, 5.86], [1.264, 8.047, 10.325], [8.324, 10.198, 9.974], [5.796, 2.657, 9.623], [5.98, 1.523, 8.493], [9.55, 6.907, 10.458], [4.272, 8.703, 11.748], [8.821, 4.458, 10.423], [7.913, 8.18, 13.362], [1.67, 0.915, 8.717], [10.326, 1.927, 6.23], [8.086, 10.448, 8.346], [2.055, 4.28, 10.144], [2.912, 8.037, 12.34], [6.103, 8.982, 15.999], [9.666, 0.889, 15.228], [2.184, 4.477, 23.284], [9.208, 10.33, 17.152], [9.19, 5.922, 21.754], [7.416, 1.042, 17.4], [5.382, 8.488, 18.796], [11.109, 7.562, 19.056], [10.424, 9.152, 18.179], [2.136, 0.814, 19.676], [7.433, 2.086, 21.278], [11.09, 2.138, 19.202], [2.178, 2.033, 23.222], [8.953, 8.98, 15.645], [3.933, 3.329, 22.86], [5.737, 6.096, 19.633], [7.434, 3.336, 22.865], [2.494, 3.194, 18.989], [5.688, 9.727, 23.281], [3.951, 1.768, 19.113], [10.931, 7.329, 21.263], [3.913, 7.146, 19.142], [9.177, 1.278, 19.546], [2.439, 8.376, 18.711], [10.693, 2.551, 15.758], [5.921, 10.052, 17.634], [7.438, 10.056, 21.468], [9.19, 9.734, 23.279], [7.314, 2.211, 19.096], [3.938, 4.8, 21.469], [1.802, 3.702, 16.342], [7.376, 7.548, 15.409], [10.934, 10.055, 21.457], [10.368, 4.052, 14.298], [3.932, 2.079, 21.273], [2.127, 6.048, 19.684], [5.688, 0.67, 21.759], [10.938, 8.583, 22.847], [2.185, 0.667, 21.746], [10.926, 2.083, 21.267], [9.03, 3.581, 16.294], [7.748, 4.06, 18.512], [9.156, 6.509, 19.416], [9.186, 2.041, 23.23], [5.688, 5.918, 21.757], [5.39, 3.094, 18.711], [3.939, 8.581, 22.851], [7.448, 7.334, 21.272], [3.941, 7.327, 21.268], [3.94, 10.052, 21.46], [5.682, 4.479, 23.289], [4.219, 0.66, 17.445], [7.792, 9.19, 18.301], [2.187, 7.286, 23.216], [5.78, 0.754, 19.635], [1.99, 4.804, 17.914], [9.174, 5.188, 17.538], [9.197, 7.29, 23.229], [7.437, 4.806, 21.475], [7.319, 6.49, 17.362], [9.185, 0.674, 21.752], [2.187, 5.913, 21.75], [7.269, 7.464, 19.148], [5.68, 2.036, 23.234], [10.574, 3.976, 18.543], [5.693, 7.287, 23.227], [9.187, 4.484, 23.286], [10.936, 4.8, 21.465], [3.802, 5.777, 17.618], [7.443, 8.584, 22.857], [10.933, 3.33, 22.856], [2.188, 9.727, 23.271], [10.837, 1.269, 17.411], [4.257, 5.504, 14.045], [2.167, 10.144, 17.309], [7.198, 6.529, 11.345], [1.697, 2.325, 14.198], [11.061, 6.294, 17.457], [10.671, 6.311, 14.152], [7.881, 4.341, 14.415], [9.014, 6.132, 15.556], [6.453, 1.475, 14.894], [5.796, 4.737, 17.394], [0.338, 8.258, 12.984], [5.969, 3.48, 15.609], [9.242, 9.952, 13.697], [3.832, 2.912, 15.183], [2.062, 5.059, 13.52]]}, "notes_on_the_results": {"known_limit": "Where our DFT code holds a lanthanide's 4f shell in the core, it uses pslibrary's PAW files with an added f projector. That projector was set by agreement with VASP, so a repeat in VASP isn't wholly independent. "}, "run_times": ["melt and quench of 2 cells with the learned potential PET-MAD, 64 runs (160 atoms): 2,062 to 4,887 s each on 4 vCPUs (AMD EPYC, Intel Xeon).", "r²SCAN relaxation in our DFT code, 120 runs (160 atoms): 135 to 909 s each on 16 vCPUs (AMD EPYC, Intel Xeon).", "HSE06 single point in our DFT code, 3 runs (160 atoms): 547 to 818 s each on 16 vCPUs (AMD EPYC)."]}